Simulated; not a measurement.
{"formula": "BaZn2P2", "space_group": "P-3m1", "property": "orbital make-up of the electronic states", "method": {"name": "r²SCAN, with Löwdin's projections of the states", "program": "our DFT code", "known_error": "In our tests on 61 crystals, our DFT code and VASP agreed within 0.05 eV on a centre and 1 point on a share nine times in ten, but another choice of orbitals often changes a share by 10 to 60% of itself, and typically moves a centre by 0.1 eV, or by 0.3 for an early metal's d and 0.7 for a metal's p."}, "notes": ["Our DFT code projects the states on free atoms' orbitals, made orthogonal by Löwdin's method, and our own script averages over energy, so counts and shares are approximate.", "A shell's centre is the mean energy of the middle 80% of its filled states, over all its element's atoms, and its marks are the means around their 10% and 90% points. Its count includes its share of the bonds, so a formally empty shell has one too.", "In our tests against measurement (in arXiv:1505.05245 and arXiv:2007.11150), r²SCAN put the d states of Zn and Cd 1.6 to 3.2 eV too high.", "Energies are from the valence-band top, and states are counted down to −17 eV. A shell may have gaps between its marks, so its centre is a mean and needn't be a level. Weight in a distant band can pull a mark far out, and the centre too.", "The shares of the highest filled and the lowest empty state are means over any states that are degenerate with them. Those within 0.3 eV can differ, since a flatter band nearby can outweigh that state.", "The rest of the states lies in shells that aren't named, such as most elements' outer s, or in no orbital, as between the atoms. Most metals' empty p shells aren't projected on, so their neighbours' counts and shares take in part of that weight.", "The empty d shell of Ba is projected on for the shares, and not for the counts.", "The d shell of Ba is wide enough to take in part of the neighbours' states, so its weight in the filled states can be too high.", "These states are calculated without spin–orbit coupling, which would split Ba 5p."], "caution": "The crystal's structure or ground state is in some doubt; see the notes after the results.", "values": {"filled_shells": {"Ba 5p": {"electrons_per_atom": 6.0, "centre_eV": -13.4, "lower_mark_eV": -13.8, "upper_mark_eV": -12.1}, "Zn 3d": {"electrons_per_atom": 10.0, "centre_eV": -7.08, "lower_mark_eV": -7.3, "upper_mark_eV": -6.7}, "P 3p": {"electrons_per_atom": 4.8, "centre_eV": -2.48, "lower_mark_eV": -5.5, "upper_mark_eV": -0.9}}, "shares_within_0.3_eV_of_the_valence_band_top_percent": {"P 3p": 86, "Zn 3d": 5, "Ba 5d": 4, "the rest": 4}, "shares_within_0.3_eV_of_the_conduction_band_bottom_percent": {"Ba 5d": 66, "P 3p": 15, "Zn 3d": 1, "the rest": 18}, "shares_of_the_highest_filled_state_percent": {"P 3p": 91, "Zn 3d": 5, "the rest": 4}, "shares_of_the_lowest_empty_state_percent": {"Ba 5d": 85, "P 3p": 5, "Zn 3d": 1, "the rest": 10}}, "structure": {"cell": {"a": 4.139, "c": 7.444}, "sites": [["Ba", "1a", 0, 0, 0], ["Zn", "2d", "1/3", "2/3", 0.3759], ["P", "2d", "1/3", "2/3", 0.7119]], "relaxed_in": "r²SCAN", "starting_structure": "a calculated one from the Open Quantum Materials Database"}, "ground_state": {"method": "r²SCAN", "program": "our DFT code", "energy_above_hull_meV_per_atom": 43, "magnetic_order": "none"}, "notes_on_the_results": {"notes": ["The highest energy at which Ba 5p holds most of the states is −12.99 eV, and the next band begins 1.25 eV above that.", "The remaining notes are on the crystal's structure and ground state.", "The crystal lies 43 meV per atom above another structure of this formula, one built by analogy with a form of BaZn₂As₂, in space group Pnma.", "At its size, the gap in r²SCAN is typically 20 to 40% too narrow, by our tests, and can be under half the real one."]}, "run_times": {"this_property": ["Our DFT code, r²SCAN single point with density of states, 2 runs (5 atoms, 256 k-points, 2,048-point k-mesh for the density of states): 16 s each on 4 vCPUs (AMD EPYC).", "Of these, the runs added for the analysis of the shells (methods run: r²SCAN) used 64 vCPU-seconds.", "Of these, the runs added for the analysis of the band edges (methods run: r²SCAN) used 64 vCPU-seconds.", "A calculation may also rest on runs that weren't added for it."]}}